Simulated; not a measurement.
{"formula": "CrPd9Bi2", "space_group": "P4/mmm", "property": "band gap", "method": {"name": "HSE06, without phonons or spin–orbit coupling", "program": "dft", "known_error": "In our tests HSE06 closed several narrow gaps, of up to 0.3 eV, and an optical one of 0.75 eV. A zero can also be false where the real crystal has a lower symmetry."}, "notes": ["The run keeps the crystal's symmetry, so it could miss a gap that needs orbitals or charges to order.", "The remaining notes are on the crystal's structure and ground state.", "r²SCAN puts the magnetic metals Cr, Fe and Co too low in energy beside many of their compounds, so one that has been made can seem unstable, most of all where that element is among its competing phases.", "r²SCAN can give a metal moments that are too large, or that the real one lacks, and can choose the wrong order."], "structure": {"cell": {"a": 4.032, "c": 12.119}, "sites": [["Cr", "1a", 0, 0, 0], ["Pd", "1c", 0.5, 0.5, 0], ["Pd", "2e", 0, 0.5, 0.5], ["Pd", "2h", 0.5, 0.5, 0.3324], ["Pd", "4i", 0, 0.5, 0.1558], ["Bi", "2g", 0, 0, 0.3225]], "relaxed_in": "r²SCAN", "starting_structure": "a calculated one from the Alexandria database"}, "values": {"band_gap_eV": 0.0}, "ground_state": {"method": "r²SCAN", "program": "dft", "energy_above_hull_meV_per_atom": 10, "band_gap_eV": 0.0, "band_gap_with_spin_orbit_eV": 0.0, "magnetic_order": "antiferromagnetic"}, "run_times": {"this_property": ["HSE06 single point with band energies (24 atoms, 36 k-points, bands at 7 k-points, spin-polarised): 72 s on 32 vCPUs (AMD EPYC).", "HSE06 single point (24 atoms, 36 k-points, spin-polarised): 84 s on 16 vCPUs (AMD EPYC).", "Together these used 61 vCPU-minutes."]}}